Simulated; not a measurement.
{"formula": "Co4Be3B", "space_group": "P4/mmm", "property": "electric field gradients and quadrupole couplings", "method": {"name": "r²SCAN", "program": "dft", "known_error": "In our tests on 74 crystals, none a known magnet or with a U, 83 quadrupole couplings lay typically 10% from the measured ones, but small ones can be far off, and in four salts with nearly degenerate d orbitals Fe's Mössbauer splittings were mostly 1.6 to 3 times too large."}, "notes": ["The gradients are for atoms at rest. Vzz is the tensor's principal value of largest size. A coupling is the size of eQVzz/h, for the isotope's tabulated quadrupole moment Q (Stone, IAEA, INDC(NDS)-0833, 2021). A site's number counts its element's sites in the structure's order.", "The gradients are those of the magnetic state, whose order, uneven filling of the orbitals or slight distortion can give a site a gradient or an asymmetry that the structure's symmetry forbids. Where it makes a site's atoms differ, the largest is given. An NQR line leaves out the hyperfine field of that order, which would split it.", "The remaining notes are on the crystal's structure and ground state.", "r²SCAN puts the magnetic metals Cr, Fe and Co too low in energy beside many of their compounds, so one that has been made can seem unstable, most of all where that element is among its competing phases."], "caution": "The crystal's structure or ground state is in some doubt; see the notes after the results.", "values": {"sites": {"Co1": {"Vzz_1e21_V_per_m2": -0.83, "asymmetry": 0.0, "isotope": "59Co", "quadrupole_coupling_size_MHz": 8.41, "highest_NQR_line_MHz": 1.8}, "Co2": {"Vzz_1e21_V_per_m2": -1.47, "asymmetry": 0.0, "isotope": "59Co", "quadrupole_coupling_size_MHz": 14.9, "highest_NQR_line_MHz": 3.2}, "Be1": {"Vzz_1e21_V_per_m2": -0.02}, "Be2": {"Vzz_1e21_V_per_m2": 0.07, "asymmetry": 0.0, "isotope": "9Be", "quadrupole_coupling_size_MHz": 0.089, "highest_NQR_line_MHz": 0.044}, "B": {"Vzz_1e21_V_per_m2": -0.26, "asymmetry": 0.0, "Vzz_axis": "along c", "isotope": "11B", "quadrupole_coupling_size_MHz": 0.259, "highest_NQR_line_MHz": 0.129}}}, "structure": {"cell": {"a": 2.522, "c": 10.322}, "sites": [["Co", "2g", 0, 0, 0.1286], ["Co", "2g", 0, 0, 0.3864], ["Be", "1c", 0.5, 0.5, 0], ["Be", "2h", 0.5, 0.5, 0.2558], ["B", "1d", 0.5, 0.5, 0.5]], "relaxed_in": "r²SCAN", "starting_structure": "a calculated one from the Alexandria database"}, "ground_state": {"method": "r²SCAN", "program": "dft", "energy_above_hull_meV_per_atom": 41, "magnetic_order": "antiferromagnetic", "kind_of_order_is_decided_in_this_method": false}, "notes_on_the_results": {"notes": ["By Löwdin's projections, B's p orbital along the axis of Vzz holds 0.89 electrons, and the two across it 0.85 each on average. These counts move charge from anions to cations, so they compare only between sites with like neighbours, and to about 0.03 electron. In our tests an imbalance of under 0.2 electron followed the gradient poorly.", "At Co1, Co2, Be1 and Be2, a coarser mesh of k-points may change the gradient by up to a quarter, or by 0.04 × 10²¹ V/m² where it is small.", "At Be1 the asymmetry comes out as 0.00, and 9Be's coupling and highest NQR line as 0.029 and 0.015 MHz. Only Vzz is given as a value, and it shows only that the gradient is near zero, since in a metal so small a one may be mostly the k-mesh's noise.", "The remaining notes are on the crystal's structure and ground state.", "The magnetic order is undecided, since the lowest states are too close to rank with confidence. DFT often gives a metal weak moments that the real one lacks, so this one's may not be real."]}, "run_times": {"this_property": ["r²SCAN single point with electric field gradients, 2 runs (8 atoms, spin-polarised): 67 s (2,704 k-points) and 98 s (6,144 k-points) on 16 vCPUs (Intel Xeon).", "r²SCAN single point (8 atoms, 1,350 k-points, spin-polarised): 2.9 min on 4 vCPUs (Intel Xeon).", "Together these used 56 vCPU-minutes."]}}